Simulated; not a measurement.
{"formula": "Nd2Br3", "space_group": "C2/m", "property": "effective masses", "method": {"name": "r²SCAN+rVV10 without spin–orbit coupling or phonons, as the bare bands' conductivity masses, averaged over each edge's carriers at 300 K", "program": "Our DFT code and BoltzTraP2 26.3.1"}, "notes": ["A carrier's mass is the harmonic mean over directions.", "The distance to the next band is the least at one k-point, among the states within 0.1 eV of the edge.", "Real 4f levels, which are left out, can lie within the gap, and then take the place of a band edge.", "Coordinates of k are in the reciprocal axes of the conventional cell.", "The remaining notes are on the crystal's structure and ground state.", "Nd is calculated as trivalent, with its 4f electrons held in the core, so their moment and levels are left out. Its PAW file is pslibrary's, regenerated with an added f projector that was set by agreement with VASP.", "Nd is really divalent in salts such as its diiodide, but is held trivalent here. This crystal's salt-forming anions can't take three electrons from each Nd, so it may really hold Nd²⁺, with another gap, volume and energy, or lie above a mixture that does."], "caution": "Some of these results are doubtful; see the notes after them.", "structure": {"cell": {"a": 16.246, "b": 4.088, "c": 10.877, "beta": 117.76}, "sites": [["Nd", "4i", 0.0876, 0, 0.4478], ["Nd", "4i", 0.3621, 0, 0.2074], ["Br", "4i", 0.155, 0, 0.0121], ["Br", "4i", 0.2679, 0, 0.3802], ["Br", "4i", 0.451, 0, 0.7723]], "relaxed_in": "r²SCAN+rVV10", "starting_structure": "a calculated one from the Alexandria database"}, "values": {"electron_mass_mₑ": 1.4, "electron_masses_by_direction_mₑ": {"along b": 0.75, "normal to the ab plane": 1.6, "along a": 5.0}, "electron_density_of_states_mass_mₑ": 2.2, "effective_density_of_conduction_states_at_300_K_per_cm3": 8e+19, "conduction_bottom_at": "zone-boundary point k = (0, 0, 0.5)", "distance_to_the_next_conduction_band_eV": 0.14, "hole_mass_mₑ": 3.1, "hole_masses_by_direction_mₑ": {"along b": 2.2, "at 4° from [10−1]": 2.8, "at 20° from the normal to the ab plane": 6.9}, "hole_density_of_states_mass_mₑ": 4.1, "effective_density_of_valence_states_at_300_K_per_cm3": 2.1e+20, "valence_top_at": "near k = (0, 0.4, 0.5)", "distance_to_the_next_valence_band_eV": 0.29}, "ground_state": {"method": "r²SCAN+rVV10", "program": "our DFT code", "energy_above_hull_meV_per_atom": 0, "magnetic_order_without_4f_moments": "none"}, "notes_on_the_results": {"notes": ["The gap of these bands, 0.53 eV, is well under HSE06's, 0.90, so their edges may be other states than the real ones, or have other shapes."], "on_the_method": {"known_error": "We have no test on bands as narrow as its holes', whose masses depend strongly on the functional, and whose real carriers often hop as small polarons."}}, "run_times": {"this_property": ["Our DFT code, r²SCAN+rVV10 single point with band energies, 5 runs (10 atoms, 81 k-points): from 12 s (bands at 263 k-points) to 18 s (bands at 320 k-points) on 16 vCPUs, summing to 78 s.", "Our DFT code, r²SCAN+rVV10 single point with band energies (10 atoms, 81 k-points, bands at 1 k-point): 9 s on 4 vCPUs (Intel Xeon).", "BoltzTraP2, band interpolation and Boltzmann transport (10 atoms, 5 bands, 565 irreducible k-points): 5 s on 4 vCPUs (Intel Xeon).", "Together these used 22 vCPU-minutes."]}}